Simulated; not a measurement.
{"formula": "Sr2ScHfO6", "space_group": "C2/m", "property": "relaxed structure and formation energy", "method": {"name": "r²SCAN", "program": "dft", "known_error": "On oxides and halides in our tests, it missed measured formation enthalpies by 0.07 eV per atom and volumes by 1% on average. Its competing phases and elements may have used any of our builds. Put on one zero, their energies agreed within 0.13 meV per atom in nine of ten, but about one magnetic run in fifty ended in another state."}, "notes": ["A learned potential took the relaxation's first steps, and DFT finished it. No distortion of lower symmetry was looked for, except any that an order of spins or orbitals brings, so the crystal may be unstable against one.", "The values with spin–orbit coupling rest on a further run, with no atom moved and the spins started along c. All the others leave it out.", "The hull is built from a list of measured and predicted phases of these elements, in the same method. Most of those were relaxed by a learned potential and then loosely by DFT, which in a few left the potential's cell as it was.", "In our tests the cohesive energies of 22 transition metals missed by 0.4 eV per atom on average, and a compound carries its elements' errors in proportion.", "The states at the Fermi level are averaged over about 0.1 eV.", "A label such as O1 counts that element's sites, in the structure's order.", "The formation energy is relative to fcc Sr (ferromagnetic in r²SCAN, unlike the real metal; the moments lower that metal by about 8 meV per Sr atom), hcp Sc (ferromagnetic in r²SCAN, unlike the real metal; the moments lower that metal by about 40 meV per Sc atom), hcp Hf and O₂ molecules.", "Our list of phases has no other structure of this formula, so none was compared.", "r²SCAN can give a metal moments that are too large, or that the real one lacks, and can choose the wrong order."], "caution": "Some of these results are doubtful; see the notes after them.", "structure": {"cell": {"a": 10.007, "b": 5.782, "c": 5.815, "beta": 125.44}, "sites": [["Sr", "4i", 0.2502, 0, 0.7581], ["Sc", "2a", 0, 0, 0], ["Hf", "2d", 0, 0.5, 0.5], ["O", "4i", 0.2514, 0, 0.3249], ["O", "8j", 0.0397, 0.2509, 0.7882]], "relaxed_in": "r²SCAN", "before_relaxation": {"source": "a calculated one from the Alexandria database", "space_group": "C2/m", "cell": {"a": 10.082, "b": 5.829, "c": 5.849, "beta": 125.4}, "sites": [["Sr", "4i", 0.25, 0, 0.7587], ["Sc", "2a", 0, 0, 0], ["Hf", "2d", 0, 0.5, 0.5], ["O", "4i", 0.2521, 0, 0.326], ["O", "8j", 0.0399, 0.2514, 0.7879]]}}, "values": {"formation_energy_eV_per_atom": -3.333, "energy_above_hull_meV_per_atom": 84, "cohesive_energy_eV_per_atom": 6.44, "band_gap_eV": 0.0, "states_at_fermi_level_per_eV_per_atom": 0.64, "unenhanced_sommerfeld_coefficient_mJ_per_K2_per_mol_of_atoms": 1.51, "density_g_per_cm3": 5.99, "volume_Å3_per_atom": 13.71, "magnetic_order": "ferromagnetic", "kind_of_order_is_decided_in_this_method": true, "net_moment_μB_per_formula_unit": 1.0, "formation_energy_with_spin_orbit_eV_per_atom": -3.332, "band_gap_with_spin_orbit_eV": 0.0, "states_at_fermi_level_with_spin_orbit_per_eV_per_atom": 0.65, "dimensions_of_bonding": 3, "is_polar": false, "nearest_neighbours_Å": {"Hf–O": 2.07, "Sc–O": 2.08, "Sr–O": 2.53}, "neighbours": {"Sr": "11 O at 2.53 to 3.15 Å [1 more O at 3.29 Å]", "Sc": "6 O (4 at 2.08 and 2 at 2.09 Å) [ScO₆ octahedron]", "Hf": "6 O at 2.07 Å [HfO₆ octahedron]", "O1": "1 Hf at 2.07 Å, 1 Sc at 2.09 Å (Hf–O–Sc 156°) and 3 Sr (1 at 2.53 and 2 at 2.93 Å)", "O2": "1 Hf at 2.07 Å, 1 Sc at 2.08 Å (Hf–O–Sc 162°) and 4 Sr (2 at 2.65 and 2 at 3.15 Å)"}, "shortest_distances_of_other_pairs_Å": {"Sr–Sc": 3.51, "Sr–Hf": 3.51}, "lowest_mixture_of_other_formulas": [{"formula": "SrHfO3", "space_group": "Pnma", "share_of_atoms": 0.5, "formation_energy_eV_per_atom": -3.652, "structure_is_from": "the Materials Project"}, {"formula": "SrSc2O4", "space_group": "Pnma", "share_of_atoms": 0.35, "formation_energy_eV_per_atom": -3.647, "structure_is_from": "the Materials Project"}, {"formula": "SrO2", "space_group": "C2/c", "share_of_atoms": 0.15, "formation_energy_eV_per_atom": -2.097, "structure_is_from": "OQMD"}], "energy_above_that_mixture_meV_per_atom": 84}, "notes_on_the_results": {"notes": ["Through its 11 O, Sr shares faces with 4 Sr, 3 Sc and 3 Hf, edges with 2 Sr, 1 Sc and 1 Hf, and corners with 10 Sr. Through its 6 O, Sc shares faces with 6 Sr, edges with 2 Sr, and corners with 6 Hf. Through its 6 O, Hf shares faces with 6 Sr, edges with 2 Sr, and corners with 6 Sc.", "The SrO₂ in the mixture lies 9 meV per atom below a measured form, which is in space group I4/mmm (COD 1010114).", "The crystal's carriers and moments are those of holes in its anions' p bands. A functional without exact exchange spreads such holes too far, and so can a hybrid on the same symmetric structure. A real crystal would probably trap them, on single anions or in bonds between two, and not be a magnetic metal."]}, "run_times": {"relaxation_and_ground_state": ["The learned potential PET-MAD, first guess at the structure, which DFT may not use (10 atoms): 13 s on 4 vCPUs (AMD EPYC).", "r²SCAN single point, 7 runs (10 atoms): from 9 s (4×4×4 k-mesh, spin-polarised) to 39 s (192 k-points, spin-polarised, light settings) on 4 vCPUs (AMD EPYC), summing to 2.5 min.", "r²SCAN single point, 15 runs: from 10 s (10 atoms, 9×9×9 k-mesh) to 24 s (20 atoms, 96 k-points, spin-polarised, light settings) on 16 vCPUs (AMD EPYC), summing to 3.9 min.", "r²SCAN relaxation, 2 runs (10 atoms): 17 s (300 k-points, spin-polarised, 5 steps) and 23 s (9×9×9 k-mesh, 4 steps) on 16 vCPUs (AMD EPYC).", "r²SCAN single point with band energies, 2 runs (10 atoms, 9×9×9 k-mesh, spin-polarised): 17 s (bands at 5 k-points) and 26 s (bands at 418 k-points) on 16 vCPUs (AMD EPYC).", "r²SCAN single point with density of states (10 atoms, 5×5×5 k-mesh, 10×10×10 k-mesh for the density of states, spin-polarised): 13 s on 16 vCPUs (AMD EPYC).", "r²SCAN+SOC single point with density of states (10 atoms, 5×5×5 k-mesh, 10×10×10 k-mesh for the density of states): 44 s on 16 vCPUs (AMD EPYC).", "Together these used 1.8 vCPU-hours."]}}